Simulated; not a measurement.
{"formula": "Bi3SnO7", "space_group": "C222_1", "property": "a calculation that gave no result", "of": {"calculation": "a slab", "settings": {"faces": 3, "most_electrons": 3000, "hybrid_electrons": 1200, "states": true, "thickness": 12, "hybrid": true}, "face": "(1 1 1)", "cut": "1 of 2"}, "method": {"name": "a slab, for the crystal as relaxed in r²SCAN", "program": "dft"}, "notes": ["The remaining notes are on the crystal's structure and ground state.", "The ground state's band edges weren't searched for again with spin–orbit coupling, so its gap with that may be too wide. The ground state's two gaps alone don't show whether spin–orbit coupling has inverted the bands.", "r²SCAN can choose the wrong magnetic order, or give one to a crystal that really has none."], "caution": "The crystal's structure or ground state is in some doubt; see the notes after the results.", "structure": {"cell": {"a": 7.804, "b": 10.763, "c": 7.667}, "sites": [["Bi", "4a", 0.0431, 0, 0], ["Bi", "8c", 0.2349, 0.2626, 0.7618], ["Sn", "4a", 0.5036, 0, 0], ["O", "4b", 0, 0.1378, 0.25], ["O", "4b", 0, 0.5693, 0.25], ["O", "4b", 0, 0.8549, 0.25], ["O", "8c", 0.1803, 0.3633, 0.0435], ["O", "8c", 0.2105, 0.3835, 0.4583]], "relaxed_in": "r²SCAN", "starting_structure": "a calculated one from the Alexandria database"}, "ground_state": {"method": "r²SCAN", "program": "dft", "energy_above_hull_meV_per_atom": 67, "magnetic_order": "antiferromagnetic"}, "notes_on_the_results": {"notes": ["The slab of (1 1 1) gave no values. A run needed more time or memory than it was given.", "The remaining notes are on the crystal's structure and ground state.", "In r²SCAN, a gap as narrow as this crystal's is often half the real one, or less.", "By the formula's charges, its Bi has a partly filled s shell, so in the real crystal those ions may split into two valences, and have no moments. In our tests the lowest forms of BaBiO₃, SrBiO₃ and BiO₂ had two Bi sites and no moments."]}, "run_times": {"this_calculation": ["The learned potential PET-OMat, first guess at the structure, which DFT may not use (44 atoms): 14 s on 4 vCPUs (AMD EPYC).", "The learned potential PET-OMat, screening and relaxations of candidate slabs, 6 runs: from 7 s (at most 96 atoms) to 10 min (at most 200 atoms, 8 faces) on 16 vCPUs, summing to 27 min.", "r²SCAN single point, 7 runs (spin-polarised, cell with vacuum): from 28 min (88 atoms, 35 k-points) to 4.9 h (220 atoms, 9 k-points) on 32 vCPUs (AMD EPYC), summing to 11 h.", "r²SCAN single point, 7 runs (spin-polarised): from 1.7 min (44 atoms, 60 k-points) to 45 min (88 atoms, 35 k-points, cell with vacuum) on 16 vCPUs, summing to 90 min.", "r²SCAN relaxation in a fixed cell, 6 runs (spin-polarised, cell with vacuum): from 53 min (88 atoms, 15 k-points, 4 steps) to 11 h (132 atoms, 15 k-points, 15 steps) on 16 vCPUs, summing to 18 h.", "r²SCAN relaxation in a fixed cell, 2 runs (spin-polarised, cell with vacuum): 3.7 h (88 atoms, 9 k-points, 12 steps) and 7.3 h (132 atoms, 15 k-points, 28 steps) on 32 vCPUs (AMD EPYC).", "r²SCAN single point with band energies, 2 runs (132 atoms, 35 k-points, spin-polarised, cell with vacuum): 72 min (bands at 14 k-points) and 2.2 h (bands at 17 k-points) on 32 vCPUs.", "r²SCAN single point with band energies, 2 runs (44 atoms, bands at 1 k-point, spin-polarised): 41 s (18 k-points) and 45 s (32 k-points) on 16 vCPUs (AMD EPYC).", "r²SCAN relaxation in a fixed cell, with its SCF unconverged (88 atoms, 9 k-points, spin-polarised, cell with vacuum): 30 min on 16 vCPUs (AMD EPYC).", "r²SCAN single point, with its SCF unconverged (220 atoms, 9 k-points, spin-polarised, cell with vacuum): 2.9 h on 32 vCPUs (AMD EPYC).", "r²SCAN single point, out of memory (220 atoms, 9 k-points, spin-polarised, cell with vacuum): 3 s on 32 vCPUs (AMD EPYC).", "r²SCAN single point, out of memory (220 atoms, 25 k-points, spin-polarised, cell with vacuum): 12 s on 16 vCPUs (AMD EPYC).", "r²SCAN relaxation in a fixed cell, unfinished (132 atoms, 6 k-points, spin-polarised, cell with vacuum): 7.2 h on 16 vCPUs (AMD EPYC).", "HSE06 single point with band energies, 2 runs (44 atoms, 18 k-points, spin-polarised): 7.4 min (bands at 3 k-points) and 22 min (bands at 7 k-points) on 32 vCPUs (AMD EPYC).", "Together these used 1345 vCPU-hours."]}}